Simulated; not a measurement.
{"formula": "LaPtSb", "space_group": "P6_3/mmc", "property": "Mössbauer parameters", "of": {"nucleus": "121Sb"}, "method": {"name": "r²SCAN+rVV10", "program": "dft", "known_error": "In our tests its isomer shifts missed 16 measured ones by 0.5 mm/s on average, and its quadrupole couplings missed 83 measured ones of various elements, three of them Sb's, by 10% in the median."}, "notes": ["The parameters are for atoms at rest. Velocities are for the γ ray of 37.13 keV. The coupling is eQVzz, for the ground level's tabulated quadrupole moment Q of −543 mb (Stone, IAEA, INDC(NDS)-0833, 2021).", "The isomer shift is against InSb, from the density at the nucleus by a straight line that is fitted to the measured shifts of 16 sites. In our tests that line put InSb itself at +0.47 mm/s, and not at zero. How well it ranks similar crystals hasn't been tested.", "Spin–orbit coupling is left out, which can move the gradients at and beside Pt and Sb. In our tests it moved some heavy elements' by next to nothing, and Bi's in Bi₂Se₃ by over half."], "values": {"sites": {"Sb": {"isomer_shift_mm_per_s": 2.03, "quadrupole_coupling_mm_per_s": 6.36, "Vzz_1e21_V_per_m2": -14.5, "asymmetry": 0, "Vzz_axis": "along c"}}}, "structure": {"cell": {"a": 4.573, "c": 16.656}, "sites": [["La", "2a", 0, 0, 0], ["La", "2b", 0, 0, 0.25], ["Pt", "4f", "1/3", "2/3", 0.1324], ["Sb", "4f", "1/3", "2/3", 0.6202]], "relaxed_in": "r²SCAN+rVV10", "starting_structure": "a calculated one from the Alexandria database"}, "ground_state": {"method": "r²SCAN+rVV10", "program": "dft", "energy_above_hull_meV_per_atom": 0, "magnetic_order": "none"}, "notes_on_the_results": {"notes": ["By Löwdin's projections, Sb's valence shell holds 1.51 s and 3.74 p electrons, of which the p orbital along the axis of Vzz holds 1.36 electrons, and the two across it 1.19 each on average. These counts move charge from anions to cations, so they compare only between sites with like neighbours, and to about 0.03 electron. In our tests an imbalance of under 0.2 electron followed the gradient poorly. In a few test crystals an s electron was worth about −19 mm/s of shift, and a p electron +1."]}, "run_times": {"this_property": ["r²SCAN+rVV10 single point with electric field gradients (12 atoms, 784 k-points): 9 s on 16 vCPUs (AMD EPYC).", "r²SCAN+rVV10 single point with electric field gradients (12 atoms, 363 k-points): 52 s on 4 vCPUs (Intel Xeon).", "r²SCAN+rVV10 single point (12 atoms, 363 k-points): 62 s on 4 vCPUs (Intel Xeon).", "Together these used 10 vCPU-minutes."]}}